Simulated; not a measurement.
{"formula": "Sr2Ir4GaGe3", "space_group": "P-4m2", "property": "Mössbauer parameters", "of": {"nucleus": "193Ir"}, "method": {"name": "r²SCAN", "program": "dft", "known_error": "These runs use's own PAW data, which differ from the ground state's."}, "notes": ["Spin–orbit coupling is left out, which can move the gradients at and beside Ir. In our tests it moved some heavy elements' by next to nothing, and Bi's in Bi₂Se₃ by over half."], "values": {"sites": {"Ir1": {"isomer_shift_mm_per_s": -0.47, "quadrupole_splitting_mm_per_s": 2.04, "Vzz_1e21_V_per_m2": 13.3, "asymmetry": 0, "Vzz_axis": "along c"}, "Ir2": {"isomer_shift_mm_per_s": -0.5, "quadrupole_splitting_mm_per_s": 2.04, "Vzz_1e21_V_per_m2": 13.2, "asymmetry": 0, "Vzz_axis": "along c"}, "Ir3": {"isomer_shift_mm_per_s": 0.92, "quadrupole_splitting_mm_per_s": -2.38, "Vzz_1e21_V_per_m2": -14.6, "asymmetry": 0.58, "Vzz_axis": "along c (towards a neighbouring Ge)"}}, "mean_isomer_shift_mm_per_s": 0.22}, "structure": {"cell": {"a": 4.258, "c": 10.348}, "sites": [["Sr", "2g", 0, 0.5, 0.25], ["Ir", "1a", 0, 0, 0], ["Ir", "1b", 0.5, 0.5, 0], ["Ir", "2g", 0, 0.5, 0.6296], ["Ga", "1c", 0.5, 0.5, 0.5], ["Ge", "1d", 0, 0, 0.5], ["Ge", "2g", 0, 0.5, 0.8744]], "relaxed_in": "r²SCAN", "starting_structure": "a calculated one from the Alexandria database"}, "ground_state": {"method": "r²SCAN", "program": "dft", "energy_above_hull_meV_per_atom": 32, "magnetic_order": "none"}, "notes_on_the_results": {"notes": ["The parameters are for atoms at rest. Velocities are for the γ ray of 73 keV. The splitting has the sign of eQVzz, for the ground level's tabulated quadrupole moment Q of +751 mb (Stone, IAEA, INDC(NDS)-0833, 2021). A site's number counts its element's sites in the structure's order.", "By Löwdin's projections in the DFT code, Ir1's d orbitals hold 8.10 electrons, and dxy + dx²−y² − (dxz + dyz)/2 − dz² is −0.25, with z along the axis of Vzz; Ir2's d orbitals hold 8.10 electrons, and dxy + dx²−y² − (dxz + dyz)/2 − dz² is −0.25, with z along the axis of Vzz; Ir3's d orbitals hold 8.19 electrons, and dxy + dx²−y² − (dxz + dyz)/2 − dz² is +0.06, with z along the axis of Vzz. These counts move charge from anions to cations, so they compare only between sites with like neighbours, and to about 0.03 electron. A positive imbalance makes Vzz more positive, but uneven p orbitals, which aren't counted, often outweigh it.", "The isomer shift is against Ir metal, from the density at the nucleus by a straight line that is fitted to the measured shifts of 7 sites. So few sites make the known error itself unsure, and five of them are complex ions, which we calculated in salts of our own choice."]}, "run_times": {"this_property": ["r²SCAN single point with electric field gradients (10 atoms, 2,250 k-points): 1.8 min on 4 vCPUs (Intel Xeon).", "r²SCAN single point with electric field gradients on a coarser k-mesh as a check (10 atoms, 968 k-points): 52 s on 4 vCPUs (Intel Xeon).", "r²SCAN single point (10 atoms, 486 k-points): 34 s on 4 vCPUs (AMD EPYC).", "Together these used 13 vCPU-minutes."]}}